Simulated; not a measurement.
{"formula": "Mg2HfO4", "space_group": "C2/m", "property": "point defect", "of": {"defect": "Mg vacancy"}, "method": {"name": "HSE06 supercell at one k-point, with the atoms held where r²SCAN left them after a search in PBEsol, and corrected for its size", "program": "VASP 6.6.1, with our DFT code for the band gap and the permittivities, and pydefect 0.10.1 for the correction", "known_error": "This sort of defect wasn't checked systematically, but donors' levels deeper than 0.1 eV were 0.3 eV from measured ones on average, and anion vacancies' 0.5 eV; it binds localised holes less deeply than our study in r²SCAN, by up to 2 eV in the widest gaps."}, "notes": ["Charges from +4 to −2 were calculated, in a supercell of 63 atoms whose images lie 9.8 Å apart. There, at one mean-value k-point, away from Γ, VASP relaxed 59 defect structures with PBEsol, and then, with r²SCAN, the best at each charge that the defect held. A relaxation stops, often at its first step in the second functional, once it is predicted to gain under 4 meV more in the first or 8 meV in the second, and that gain is counted. One that runs out of steps may have up to 50 meV left. The size correction (after Kumagai and Oba) uses a static permittivity of 5.6 to 19.1 by axis.", "VASP then ran HSE06 on six of the defect's structures and on the perfect cell, with the atoms held. Those are the states that were stable in r²SCAN or might become so, and the hybrid hasn't tested any other charge. The valence-band top is the perfect cell's highest level, moved by r²SCAN's step from its k-point to the true top, and the gap of 5.5 eV is HSE06's by our DFT code. These values leave out spin–orbit coupling, which hardly changes the ground state's gap.", "At a charge of 0 or above, the vacancy's holes can bond the anions around it in many ways. So further starting structures brought those anions together, or moved one towards the empty site. The most promising new structures, if any, were also relaxed in r²SCAN, and count where it finds them clearly lower. A still lower one isn't ruled out.", "Only the nearest neighbours are listed, so longer bonds may be left out.", "The remaining notes are on the crystal's structure and ground state.", "The gap in r²SCAN is typically 20 to 30% too narrow, by our tests."], "caution": "Some of these results are doubtful; see the notes after them.", "structure": {"cell": {"a": 10.979, "b": 3.302, "c": 5.133, "beta": 106.39}, "sites": [["Mg", "4i", 0.3538, 0, 0.4777], ["Hf", "2a", 0, 0, 0], ["O", "4i", 0.1628, 0, 0.3217], ["O", "4i", 0.4478, 0, 0.2057]], "relaxed_in": "r²SCAN", "starting_structure": "a calculated one from the Alexandria database"}, "values": {"host_band_gap_eV": 5.49, "stable_charges": [3, 2, -1, -2], "transition_levels": [{"charges": "+3/+2", "above_valence_band_eV": 0.53, "below_conduction_band_eV": 4.96}, {"charges": "+2/-1", "above_valence_band_eV": 1.18, "below_conduction_band_eV": 4.31}, {"charges": "-1/-2", "above_valence_band_eV": 1.31, "below_conduction_band_eV": 4.17}]}, "ground_state": {"method": "r²SCAN", "program": "our DFT code", "energy_above_hull_meV_per_atom": 90, "magnetic_order": "none"}, "notes_on_the_results": {"notes": ["As the Fermi level rises through the gap, the defect's charge goes from +3 to +2, then −1, then −2. (+3/+2) lies 0.53 eV above the valence-band top and 4.96 eV below the conduction-band bottom. (+2/−1) lies 1.18 eV above the valence-band top and 4.31 eV below the conduction-band bottom. It takes more than one electron at once (negative U), and there the charge +1 lies 0.38 eV higher and 0 lies 0.47 eV higher. (−1/−2) lies 1.31 eV above the valence-band top and 4.17 eV below the conduction-band bottom.", "Counting from the valence-band top, the study from r²SCAN's energies, in the same gap, has (+3/+2) at 0.64 eV; (+2/−1) unsettled at 0.84 eV; (−1/−2) at 1.97 eV. That study's energy at a charge of −1 isn't plain r²SCAN's, whose self-interaction tends to spread a carrier. The trapped hole's energy is taken from its orbital, as calculated in the same structure without that carrier. Not all of that study's levels are settled.", "At a charge of −2, its 5 nearest O (at first 1.96 to 2.32 Å away) move about 0.2 Å outwards. At a charge of −1, with one unpaired electron and 81% of the atoms' spin on one O, its 5 nearest O (at first 1.96 to 2.32 Å away) move about 0.2 Å outwards. At a charge of +2, one O atom nearby moves 2.1 Å, into the empty site, and then has 2 O at 1.48 Å. At a charge of +3, with one unpaired electron and 71% of the atoms' spin on one O, one O atom nearby moves 2.2 Å, into the empty site, and then has 2 O at 1.43 to 1.46 Å.", "At a charge of +2, HSE06 leaves a force of 1.3 eV/Å, net of any in the perfect cell, on an atom, so that state might gain up to some tenths of an eV by relaxing. With self-interaction taken out, the study in r²SCAN traps a hole 1.97 eV from the valence-band top, at a charge of −1. Methods can differ by half an eV or more on such a carrier, even on one structure.", "In the study in r²SCAN, the last hole at a charge of +3 is bound hardly more deeply, if at all, than one that traps itself in the perfect crystal, which gains 0.77 eV with its self-interaction avoided. So it may belong or pass to the host, and that charge may not be stable. HSE06 often makes so wide a gap too narrow, by a few tenths of an eV or, in the widest, by over 2 eV, so levels may lie further from one edge or both than is given, and one just inside the true gap may be missed."]}, "run_times": {"this_property": ["Our DFT code, r²SCAN single point (7 atoms, 120 k-points): 6 s on 4 vCPUs (AMD EPYC).", "Our DFT code, HSE06 single point with band energies (7 atoms, 72 k-points, bands at 1 k-point): 24 s on 16 vCPUs (AMD EPYC).", "Our DFT code, r²SCAN single point with band energies (7 atoms, 225 k-points, bands at 4 k-points): 8 s on 4 vCPUs (AMD EPYC).", "Our DFT code, r²SCAN DFPT Γ-point phonons, permittivity and Born charges with their ground state (7 atoms, 120 k-points, further k-points of its own for the field's response): 14 s on 16 vCPUs (AMD EPYC).", "pydefect, finite-size charge corrections, 67 runs: 2 to 4 s each on 4 vCPUs (AMD EPYC), summing to 2.7 min.", "Its runs, timed or not, include those on the perfect crystal, and the semilocal search for the defect's structures."]}}